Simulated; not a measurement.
{"title": "Selective deposition: Ru(tmm)(CO)₃ [tricarbonyl(trimethylenemethane)ruthenium] on a layer of the inhibitor SiMe₂(NMe₂)₂ [bis(dimethylamino)dimethylsilane] on β-Si₃N₄(0001) with 6.0 OH and 6.0 NH per nm²", "layer": {"each_molecule_binds_by": "SiMe₂(NMe₂)₂ + H* → SiC₄H₁₂N* + C₂H₇N", "molecules_in_the_full_cell": 3, "molecules_per_nm2": 2.0, "note": "The layer is taken as given here, whether or not it would form and last at a process's temperature."}, "notation": "A star marks what is bound to the surface, and an inhibitor's group is written as its formula in square brackets.", "series": [{"series": "Selective deposition: Ru(tmm)(CO)₃ [tricarbonyl(trimethylenemethane)ruthenium] on a layer of SiMe₂(NMe₂)₂ [bis(dimethylamino)dimethylsilane] on each surface", "what_changes": "the surface"}, {"series": "Selective deposition: each precursor on a layer of SiMe₂(NMe₂)₂ [bis(dimethylamino)dimethylsilane] on β-Si₃N₄(0001) with 6.0 OH and 6.0 NH per nm²", "what_changes": "the precursor"}, {"series": "Selective deposition: Ru(tmm)(CO)₃ [tricarbonyl(trimethylenemethane)ruthenium] on a layer of each inhibitor on β-Si₃N₄(0001) with 6.0 OH and 6.0 NH per nm²", "what_changes": "the inhibitor"}], "method": {"slab": "The slab was cut from the bulk crystal, with five atomic planes. Its lowest layers are held at the bulk's places, and their cut bonds are capped with H. Its top was annealed with the learned potential PET-MAD-S 1.6, and r²SCAN+rVV10 then chose among several forms. Learned potentials proposed the layer's packing. For this record DFT relaxed all but the 60 held atoms of the slab's 201 (Si₄₈C₁₂H₆₉N₆₃O₉), in a periodic cell of 13.16 by 13.16 Å at 120° (1.50 nm²) that is 30 Å high. Those atoms and that height are the full layer's.", "dft": "Plane-wave PAW DFT, with a cutoff of 540 eV (around which the plane waves fade out), the Γ point alone, Gaussian smearing of 0.01 eV and a dipole correction. Each gas is one molecule in a box, at the same cutoff. Structures were converged on r²SCAN+rVV10's own forces, to 0.05 eV/Å, or at worst 0.1, unless a doubt says otherwise, by our optimiser, in which a learned potential only chooses the next point. Each energy is then a single point with a search for lower electronic states, magnetic ones included. The values in HSE06-D3(BJ), optB88-vdW, rev-vdW-DF2 and ωB97M-V are such single points on r²SCAN+rVV10's structures, and not those methods' own minima or saddles.", "search": "The structures were proposed by the potential PET-MAD (PET-MAD-S 1.6, learned from r²SCAN without spin), with D3(BJ) added. For binding, the whole precursor was dropped on the layer from up to 26 starts, and the lowest were briefly annealed with the layer. A reaction's own start counts as bound too, unless the potential's way in to it has a hump that would hinder it. A lower start behind such a hump is noted, or listed as a reaction if it binds by over 1.8 eV. Each search's energies count from the lowest, in DFT, of a few forms of the layer alone, among them any lower one that it had itself made. These reactions were searched, unless a note says otherwise: the sort that is fastest on the clean face and up to two others, at the roomiest places that the layer leaves, and the likeliest of a few sorts of attack on the inhibitor. For each, the precursor was lowered into the layer from up to 26 starts, held with its bonds half made, and annealed. The lowest structures were climbed to saddles, or scanned along those bonds. Where the top was low, the precursor was also drawn back out by stages, to look for a higher point on its way in. DFT then converged the best path's top and its products, but didn't follow the path between them. A saddle has a negative curvature in DFT along the reacting bonds, and may have soft unstable motions besides. Where none was reached, the top is a structure that springs held, without the springs' energy, which can lie above or below the true saddle. Where the way in has a top too, the values are for the one whose free energy at 500 K is estimated to be higher, and each rate takes whichever is higher by its own method and temperature. A second learned potential also annealed some of the best structures, and its structure is used where DFT found that clearly lower. A lower pose or path, or another reaction altogether, may exist.", "states": "All of these are r²SCAN+rVV10's, unless a key names another method. An atom's number is its place in the cell, and a bonded neighbour is any atom within about 1.3 times the sum of the covalent radii, which at a saddle can be a mere contact. Energies count from the surface before the step, with any arriving gas far away. A slab's gap and edges are those of the whole thin slab at its k-points, surface states and underside included, so they aren't the material's own. The dipole is the whole cell's, and is positive where its positive end is on top. The room above a site is the mean distance to the inhibitors' nearest heavy atom from points 1.5, 3 and 4.5 Å above it, each counted up to 6 Å. Positions are those of the precursor and the atoms that hold it, with the vacuum along +z.", "rates": "Rates are by transition-state theory, from each named method's energies on r²SCAN+rVV10's structures, with a value for each temperature. The spread is the range of the methods' logarithms. rev-vdW-DF2 and optB88-vdW are close kin, so their agreement shows little. Gases are ideal, with their translation, rigid rotation, symmetry number and spin. Calculated vibrations are r²SCAN+rVV10's harmonic ones, of the whole molecule and of the surface's light atoms that it engages. A small imaginary one counts as real, and any under 50 cm⁻¹ is raised to that. Estimated vibrations come from a rule of ours, which turns a gas's rigid motions into soft vibrations and is fitted to calculated ones, so their prefactors are only typical ones. On 919 calculated states, most of them outside that fit, it misses the free energy's thermal part by 12% on average (about 13-fold in a rate at 280 °C), and by far more with bulky ligands, so it's shifted to match a like calculated state where there is one. For a bulky precursor that is bonded or reacting on an insulator's layer, that shift instead comes from fits of ours to how tightly its structure is held, made on about 4,000 calculated states. With each face left out in turn, they miss those states' thermal part by 5% on average (about threefold in a rate at 250 °C). They're less sure in the most crowded states, and at a top that is no saddle. Every site is taken to cover 0.2 nm², to match the calculated one, to ignore its neighbours and to trap each molecule that strikes it while it's empty. Desorption follows from that by detailed balance. “At once” marks a constant over kT/h, about 10¹³ s⁻¹, where this theory fails and no spread is given. A reaction's rate is how fast an unreacted site is converted for good, if that were its only reaction. A product can fall back until its by-product leaves, or until a further step uses it up, which is assumed to take a second. Only the time that a site spends unreacted is counted, so a rate can exceed that step's. The rate includes the wait for a molecule, so it can't exceed the collisions, and methods that all reach that limit may still differ on the barrier. Tunnelling, other conformers and a weakly bound molecule's free gliding are left out, so the spread isn't the whole error. These are single steps on an ideal face, and not rates of growth."}, "known_errors": ["This method's transition states missed our check against measurements: r²SCAN+rVV10 put 18 of 19, mostly of small molecules on silicon and metals, lower against the gas than experiments do, and was off by 0.38 eV on average (76% of their mean size, or 3.7 decades in a rate at 250 °C), and rev-vdW-DF2 by 0.30 eV (59%). A second check judged r²SCAN+rVV10's mean errors by pass marks that we fixed beforehand. Its measurements are mostly of small molecules, and its desorptions mostly of weakly bound ones, near 200 K. The 55 free-energy barriers to desorption from metals were 22% off, mostly too high, which passes, but is no better than guessing one value for all (rev-vdW-DF2 was 30% off, mostly too low, and misses). Without Au and Ag r²SCAN+rVV10's error is 32%, which would miss. The 31 on bare oxides and graphite were 18% off, which passes (rev-vdW-DF2 was 29% off, and misses). The 20 prefactors of desorption were 1.5 decades off, mostly too high, which only just passes, but is no better than guessing one value for all. The 16 free-energy barriers to a first reaction on metals were 26% off, mostly too low, which misses (rev-vdW-DF2 was 26% off, mostly too low, and misses). The 14 free-energy barriers to a layer's decomposition on metals were 51% off, mostly too high, which misses, and is no better than guessing one value for all (rev-vdW-DF2 was 50% off, and misses). The worst was four times too high, in a perfect layer that left its fragments no free site, and 3 more layers gave no value. The 10 chances that a precursor reacts at a collision were 4.2 decades off, too high in 8, which misses, and is no better than guessing one value for all (rev-vdW-DF2 was 4.0 decades off, too high in 8, and misses). About half of those references are our estimates from the dose that saturates a face, whereas the calculation is for its best site. The 12 chances that H₂ or CH₄ reacts at a collision with a metal were 1.6 decades off, too high in 12, which passes (rev-vdW-DF2 was 1.0 decades off, too high in 10, and passes). The 43 full layers' densities were 27% off, which misses. On metals the outcome was right for 42 of 43 molecules that react on heating, and 18 of 27 that leave whole, which misses. Another 5 of its slowest cases hadn't ended. No rate was checked for a precursor of Mo, Ru or Hf, on a native oxide, or for any precursor on a layer.", "The layer is one packing in a small periodic cell, on an ideal slab, and a missing molecule repeats in every cell. A real layer has a range of gaps, and boundaries and dirt, and can spread aside to make room. A co-reactant can also change it, as by hydrolysing a silane's remaining ligands. So these numbers don't say whether a real film grows. No barrier in a layer has been checked against a measurement.", "Forty cases on layers were searched again, from another seed and with twice the effort. In r²SCAN+rVV10, 76 bound states moved by 0.06 eV on average (5% of the binding), and three were lower by 0.2 to 0.9 eV. 126 reactions' tops moved by 0.15 eV (13% of their mean distance from the gas's level): 12 were lower by 0.2 to 1.3 eV, and 14 higher by 0.2 to 1.0. So the fastest rate at 250 °C moved over a hundredfold on 17 of 75 faces. Both searches share their potentials and their rules for sites, and can miss the same path.", "Outside the rates, energies are electronic ones, extrapolated to no smearing, with no zero-point, thermal or entropy terms and no spin–orbit coupling. They hold for this slab and coverage, and the slab's size wasn't varied for this case.", "These are calculated steps on ideal slabs, and no forecast of whether or where a film grows, even where the methods agree. A rule that we built on such steps called 22 of 50 published cases of selective deposition rightly (44%), where always saying “no selectivity” gets 25.", "The hydroxylated Si₃N₄ slab isn't in its lowest form. The values here count from the slab as it was prepared, unless they say otherwise."], "on_the_full_layer": {"the_layer_alone": {"room_above_the_roomiest_site_Å": 3.3, "gap_eV": {"r²SCAN+rVV10": 4.66, "HSE06-D3(BJ)": 5.07}, "band_edges_from_the_vacuum_eV": {"r²SCAN+rVV10": {"highest_filled": -5.11, "lowest_empty": -0.45}, "HSE06-D3(BJ)": {"highest_filled": -5.71, "lowest_empty": -0.64}}, "dipole_e_Å": 0.04}, "binding": {"value": {"quantity": "adsorption energy of the whole precursor, which is negative where it binds", "eV": {"r²SCAN+rVV10": -0.37, "HSE06-D3(BJ)": -0.46, "optB88-vdW": -0.57, "rev-vdW-DF2": -0.35, "ωB97M-V": -0.42}, "agreement": "The slab's 5 methods with dispersion agree on the sign, and span 0.22 eV, or 59% of r²SCAN+rVV10's value."}, "held_by": "no bond or hydrogen bond, going by distances", "shortest_distances_Å": {"its O to the face's O": 2.89}, "height_of_its_Ru_above_the_undisturbed_layer's_highest_heavy_atom_Å": 2.8, "bader_charge_of_the_bound_molecule_e": -0.02}, "reactions": [{"sort": "addition of the face's O–H to its tmm ligand and its Ru", "equation": "O–H* + Ru(tmm)(CO)₃ → O–Ru(CO)₃(tmm·H)*"}, {"sort": "loss of its CO to the gas", "equation": "Ru(tmm)(CO)₃ → Ru(tmm)(CO)₂* + CO"}, {"sort": "an attack at a lone pair of the inhibitor's N", "equation": "[C₄H₁₂NSi]* + Ru(tmm)(CO)₃ → [C₄H₁₂NSi]Ru(tmm)(CO)₂* + CO", "outcome": "DFT converged a saddle. On the way in between the inhibitors, the potential found no hump that lay above both its own top of the reaction and a level 1.1 eV under the gas.", "doubts": ["Some of these results are doubtful; see the notes after them."], "values": [{"quantity": "energy of the saddle, from the layer and the gas apart", "eV": {"r²SCAN+rVV10": 1.52, "HSE06-D3(BJ)": 1.54, "optB88-vdW": 1.26, "rev-vdW-DF2": 1.52, "ωB97M-V": 1.42}, "agreement": "The slab's 5 methods with dispersion agree on the sign, and span 0.28 eV, or 18% of r²SCAN+rVV10's value."}, {"quantity": "barrier, from the bound precursor to the saddle", "eV": {"r²SCAN+rVV10": 1.9, "HSE06-D3(BJ)": 2.0, "optB88-vdW": 1.83, "rev-vdW-DF2": 1.87, "ωB97M-V": 1.84}, "agreement": "The slab's 5 methods with dispersion span 0.17 eV, or 9% of r²SCAN+rVV10's value."}, {"quantity": "reaction energy with all the products on the surface, from the layer and the gas apart", "eV": {"r²SCAN+rVV10": 0.81, "HSE06-D3(BJ)": 0.74, "optB88-vdW": 0.59, "rev-vdW-DF2": 0.84, "ωB97M-V": 0.48}, "agreement": "The slab's 5 methods with dispersion agree on the sign, and span 0.36 eV, or 44% of r²SCAN+rVV10's value."}, {"quantity": "reaction energy with its last product in the gas, from the layer and the gas apart", "eV": {"r²SCAN+rVV10": 0.95, "HSE06-D3(BJ)": 0.88, "optB88-vdW": 0.76, "rev-vdW-DF2": 0.96, "ωB97M-V": 0.62}, "agreement": "The slab's 5 methods with dispersion agree on the sign, and span 0.34 eV, or 36% of r²SCAN+rVV10's value."}], "states": [{"state": "the reaction's top", "energy_eV": 1.52, "lengths_Å": {"Ru202–N158": 2.95, "Ru202–C213": 2.7}, "height_of_its_Ru_above_the_undisturbed_layer's_highest_heavy_atom_Å": 2.6, "bonded_neighbours_Å": {"N158": "C159 1.46, C157 1.47, Si148 1.76", "Ru202": "C217 1.87, C215 1.88, C204 2.08, C206 2.14, C205 2.27, C203 2.31", "C213": "O214 1.14"}, "bader_charges_e": {"N158": -1.46, "Ru202": 0.87, "C213": 1.11}, "gap_eV": {"r²SCAN+rVV10": 2.86, "HSE06-D3(BJ)": 3.73}, "dipole_e_Å": -0.64}, {"state": "the products on the surface", "energy_eV": 0.81, "lengths_Å": {"Ru202–N158": 2.32, "Ru202–C213": 4.13}, "height_of_its_Ru_above_the_undisturbed_layer's_highest_heavy_atom_Å": 2.0, "bonded_neighbours_Å": {"N158": "C159 1.48, C157 1.49, Si148 1.79, Ru202 2.32", "Ru202": "C217 1.87, C215 1.88, C204 2.08, C206 2.18, C205 2.26, C203 2.27, N158 2.32", "C213": "O214 1.13"}, "bader_charges_e": {"N158": -1.43, "Ru202": 0.89, "C213": 1.2}, "gap_eV": {"r²SCAN+rVV10": 3.68, "HSE06-D3(BJ)": 4.63}, "dipole_e_Å": -0.86}, {"state": "the surface without what leaves", "energy_eV": 0.95, "lengths_Å": {"Ru202–N158": 2.33}, "height_of_its_Ru_above_the_undisturbed_layer's_highest_heavy_atom_Å": 2.0, "bonded_neighbours_Å": {"N158": "C159 1.48, C157 1.49, Si148 1.79, Ru202 2.33", "Ru202": "C217 1.87, C215 1.88, C204 2.07, C206 2.18, C205 2.26, C203 2.27, N158 2.33"}, "bader_charges_e": {"N158": -1.43, "Ru202": 0.89}, "gap_eV": {"r²SCAN+rVV10": 4.04, "HSE06-D3(BJ)": 4.61}, "dipole_e_Å": -0.86}], "positions_Å": {"the reaction's top": "Si148 -2.09 9.00 15.99; C157 -0.49 7.06 16.96; N158 -1.89 7.52 16.92; C159 -2.77 6.45 16.45; Ru202 -2.69 7.83 19.75; C203 -4.18 6.16 20.32; C204 -4.67 7.49 20.27; C205 -4.80 8.10 18.99; C206 -4.10 8.36 21.27; H207 -3.97 5.70 21.27; H208 -4.42 5.48 19.50; H209 -5.12 9.13 18.94; H210 -5.05 7.48 18.13; H211 -4.37 9.40 21.26; H212 -3.87 7.94 22.24; C213 -1.72 5.35 19.26; O214 -1.40 4.51 19.96; C215 -1.29 7.50 20.96; O216 -0.51 7.36 21.80; C217 -2.13 9.58 19.45; O218 -1.91 10.72 19.42"}, "notes_on_the_results": {"doubts": ["Its saddle wasn't followed down to the reactants and the products."]}}], "rates": {"celsius": [150, 250, 350], "gas_pressure_Pa": 10, "log10_collisions_with_a_site_per_second": [4.2, 4.2, 4.1], "the_whole_molecule": {"vibrations": "estimated", "entropy_of_adsorption_J_per_mol_K_at_250_C_and_1_bar": -184, "desorption": {"log10_rate_constant_per_second": {"r²SCAN+rVV10": ["at once", "at once", "at once"], "rev-vdW-DF2": ["at once", "at once", "at once"], "optB88-vdW": [12.1, "at once", "at once"], "HSE06-D3(BJ)": ["at once", "at once", "at once"], "ωB97M-V": ["at once", "at once", "at once"]}}, "log10_share_of_sites_taken_if_it_did_not_react": {"r²SCAN+rVV10": [-10.2, -10.9, -11.3], "rev-vdW-DF2": [-10.5, -11.1, -11.5], "optB88-vdW": [-7.9, -9.0, -9.7], "HSE06-D3(BJ)": [-9.1, -10.0, -10.6], "ωB97M-V": [-9.7, -10.5, -10.9], "spread": [2.6, 2.1, 1.8]}}, "reactions": [{"equation": "O–H* + Ru(tmm)(CO)₃ → O–Ru(CO)₃(tmm·H)*"}, {"equation": "Ru(tmm)(CO)₃ → Ru(tmm)(CO)₂* + CO"}, {"equation": "[C₄H₁₂NSi]* + Ru(tmm)(CO)₃ → [C₄H₁₂NSi]Ru(tmm)(CO)₂* + CO, where the inhibitor's group is in square brackets", "vibrations": "estimated", "over_its_transition_state_from_the_bound_molecule": {"log10_prefactor_per_second_at_250_C": 13.1, "arrhenius_activation_energy_eV_at_250_C": {"r²SCAN+rVV10": 1.87, "rev-vdW-DF2": 1.84, "optB88-vdW": 1.8, "HSE06-D3(BJ)": 1.97, "ωB97M-V": 1.81}, "log10_rate_constant_per_second": {"r²SCAN+rVV10": [-9.2, -4.9, -2.1], "rev-vdW-DF2": [-8.9, -4.7, -1.8], "optB88-vdW": [-8.4, -4.3, -1.5], "HSE06-D3(BJ)": [-10.4, -6.0, -2.9], "ωB97M-V": [-8.5, -4.4, -1.6], "spread": [2.0, 1.7, 1.4]}}, "log10_reverse_rate_constant_per_second": {"r²SCAN+rVV10": [4.1, 5.7, 6.8], "rev-vdW-DF2": [4.5, 6.0, 7.1], "optB88-vdW": [4.5, 6.0, 7.1], "HSE06-D3(BJ)": [3.1, 4.8, 6.1], "ωB97M-V": [1.4, 3.5, 4.9], "spread": [3.1, 2.5, 2.2]}, "desorption_of_its_by_product": "at once", "log10_chance_that_a_colliding_molecule_reacts_before_it_leaves": {"r²SCAN+rVV10": [-23.6, -20.0, -17.5], "rev-vdW-DF2": [-23.6, -19.9, -17.4], "optB88-vdW": [-20.5, -17.5, -15.4], "HSE06-D3(BJ)": [-23.8, -20.1, -17.6], "ωB97M-V": [-22.4, -19.0, -16.7], "spread": [3.3, 2.6, 2.2]}, "log10_rate_per_site_per_second_if_it_were_the_only_reaction": {"r²SCAN+rVV10": [-19.4, -15.8, -13.4], "rev-vdW-DF2": [-19.3, -15.8, -13.3], "optB88-vdW": [-16.3, -13.3, -11.3], "HSE06-D3(BJ)": [-19.6, -16.0, -13.5], "ωB97M-V": [-18.2, -14.8, -12.5], "spread": [3.3, 2.7, 2.2]}}]}}, "on_the_layer_with_one_molecule_missing": {"the_layer_alone": {"room_above_the_roomiest_site_Å": 5.4, "gap_eV": {"r²SCAN+rVV10": 4.61, "HSE06-D3(BJ)": 5.07}, "band_edges_from_the_vacuum_eV": {"r²SCAN+rVV10": {"highest_filled": -5.2, "lowest_empty": -0.59}, "HSE06-D3(BJ)": {"highest_filled": -5.81, "lowest_empty": -0.74}}, "dipole_e_Å": -0.04}, "binding": {"value": {"quantity": "adsorption energy of the whole precursor, which is negative where it binds", "eV": {"r²SCAN+rVV10": -0.7, "HSE06-D3(BJ)": -0.8, "optB88-vdW": -0.92, "rev-vdW-DF2": -0.65, "ωB97M-V": -0.77}, "agreement": "The slab's 5 methods with dispersion agree on the sign, and span 0.27 eV, or 39% of r²SCAN+rVV10's value."}, "held_by": "no bond or hydrogen bond, going by distances", "shortest_distances_Å": {"its Ru to the face's H": 2.76}, "height_of_its_Ru_above_the_undisturbed_layer's_highest_heavy_atom_Å": 0.7, "bader_charge_of_the_bound_molecule_e": 0.02}, "reactions": [{"sort": "addition of the face's O–H to its tmm ligand and its Ru", "equation": "O–H* + Ru(tmm)(CO)₃ → O–Ru(CO)₃(tmm·H)*"}, {"sort": "loss of its CO to the gas", "equation": "Ru(tmm)(CO)₃ → Ru(tmm)(CO)₂* + CO", "outcome": "DFT converged a saddle, which in the learned potential leads from the whole precursor to the products. On the way in between the inhibitors, the potential found no hump that lay above both its own top of the reaction and a level 1.1 eV under the gas.", "doubts": ["Its by-product was started where a simple model of dispersion holds it well, so it may bind more strongly elsewhere on the surface."], "values": [{"quantity": "energy of the saddle, from the layer and the gas apart", "eV": {"r²SCAN+rVV10": 0.99, "HSE06-D3(BJ)": 0.97, "optB88-vdW": 0.68, "rev-vdW-DF2": 1.08, "ωB97M-V": 0.8}, "agreement": "The slab's 5 methods with dispersion agree on the sign, and span 0.40 eV, or 40% of r²SCAN+rVV10's value."}, {"quantity": "barrier, from the bound precursor to the saddle", "eV": {"r²SCAN+rVV10": 1.69, "HSE06-D3(BJ)": 1.77, "optB88-vdW": 1.6, "rev-vdW-DF2": 1.73, "ωB97M-V": 1.56}, "agreement": "The slab's 5 methods with dispersion span 0.21 eV, or 12% of r²SCAN+rVV10's value."}, {"quantity": "that top less the same reaction's on the clean face, each from its own reactants apart, in its own cell and at its own best site, which needn't be the same one", "eV": {"r²SCAN+rVV10": -0.14, "HSE06-D3(BJ)": -0.17, "optB88-vdW": -0.26, "rev-vdW-DF2": -0.14, "ωB97M-V": -0.24}, "agreement": "The slab's 5 methods with dispersion agree on the sign, and span 0.12 eV, or 86% of r²SCAN+rVV10's value."}, {"quantity": "reaction energy with all the products on the surface, from the layer and the gas apart", "eV": {"r²SCAN+rVV10": 0.63, "HSE06-D3(BJ)": 0.52, "optB88-vdW": 0.34, "rev-vdW-DF2": 0.72, "ωB97M-V": 0.3}, "agreement": "The slab's 5 methods with dispersion agree on the sign, and span 0.42 eV, or 67% of r²SCAN+rVV10's value."}, {"quantity": "reaction energy with its last product in the gas, from the layer and the gas apart", "eV": {"r²SCAN+rVV10": 0.74, "HSE06-D3(BJ)": 0.65, "optB88-vdW": 0.5, "rev-vdW-DF2": 0.83, "ωB97M-V": 0.41}, "agreement": "The slab's 5 methods with dispersion agree on the sign, and span 0.42 eV, or 57% of r²SCAN+rVV10's value."}], "states": [{"state": "the reaction's top", "energy_eV": 0.99, "lengths_Å": {"Ru185–O141": 2.67, "Ru185–C198": 2.76}, "height_of_its_Ru_above_the_undisturbed_layer's_highest_heavy_atom_Å": -0.1, "bonded_neighbours_Å": {"O141": "H142 0.98, Si90 1.65", "Ru185": "C196 1.87, C200 1.88, C187 2.07, C188 2.13, C186 2.28, C189 2.29", "C198": "O199 1.14"}, "bader_charges_e": {"O141": -1.47, "Ru185": 0.89, "C198": 1.13}, "gap_eV": {"r²SCAN+rVV10": 2.94, "HSE06-D3(BJ)": 3.83}, "dipole_e_Å": -0.36}, {"state": "the products on the surface", "energy_eV": 0.63, "lengths_Å": {"Ru185–O141": 2.26, "Ru185–C198": 4.65}, "height_of_its_Ru_above_the_undisturbed_layer's_highest_heavy_atom_Å": -0.6, "bonded_neighbours_Å": {"O141": "H142 1.00, Si90 1.65, Ru185 2.26", "Ru185": "C196 1.87, C200 1.88, C187 2.06, C188 2.15, C186 2.26, C189 2.26, O141 2.26", "C198": "O199 1.13"}, "bader_charges_e": {"O141": -1.47, "Ru185": 0.91, "C198": 1.21}, "gap_eV": {"r²SCAN+rVV10": 3.83, "HSE06-D3(BJ)": 4.71}, "dipole_e_Å": -0.55}, {"state": "the surface without what leaves", "energy_eV": 0.74, "lengths_Å": {"Ru185–O141": 2.25}, "height_of_its_Ru_above_the_undisturbed_layer's_highest_heavy_atom_Å": -0.6, "bonded_neighbours_Å": {"O141": "H142 1.00, Si90 1.65, Ru185 2.25", "Ru185": "C196 1.87, C200 1.89, C187 2.06, C188 2.15, C186 2.26, C189 2.26, O141 2.25"}, "bader_charges_e": {"O141": -1.47, "Ru185": 0.91}, "gap_eV": {"r²SCAN+rVV10": 3.86, "HSE06-D3(BJ)": 4.72}, "dipole_e_Å": -0.54}], "positions_Å": {"the reaction's top": "Si90 -2.68 7.80 13.01; O141 -2.14 8.63 14.33; H142 -1.26 9.03 14.14; Ru185 -2.22 8.61 16.99; C186 -0.22 9.69 16.77; C187 -0.40 8.90 17.94; C188 -1.44 9.39 18.82; C189 -0.39 7.49 17.80; H190 0.41 9.31 15.97; H191 -0.30 10.77 16.85; H192 -1.69 8.80 19.70; H193 -1.56 10.46 18.93; H194 -0.61 6.87 18.66; H195 0.21 7.03 17.02; C196 -3.31 10.07 16.56; O197 -3.94 11.01 16.37; C198 -2.26 5.99 16.13; O199 -2.43 5.06 16.76; C200 -3.63 7.69 17.83; O201 -4.47 7.22 18.46"}, "notes_on_the_results": {"doubts": ["The search met a form of the layer that lies 0.16 eV below the one that it was given, and its energies count from that."]}}, {"sort": "an attack at a lone pair of the inhibitor's N", "equation": "[C₄H₁₂NSi]* + Ru(tmm)(CO)₃ → [C₄H₁₂NSi]Ru(tmm)(CO)₂* + CO", "outcome": "DFT converged a saddle. On the way in between the inhibitors, the potential found no hump that lay above both its own top of the reaction and a level 1.1 eV under the gas.", "doubts": ["Its by-product was started where a simple model of dispersion holds it well, so it may bind more strongly elsewhere on the surface.", "Some of these results are doubtful; see the notes after them."], "values": [{"quantity": "energy of the saddle, from the layer and the gas apart", "eV": {"r²SCAN+rVV10": 1.68, "HSE06-D3(BJ)": 1.72, "optB88-vdW": 1.48, "rev-vdW-DF2": 1.71, "ωB97M-V": 1.59}, "agreement": "The slab's 5 methods with dispersion agree on the sign, and span 0.24 eV, or 14% of r²SCAN+rVV10's value."}, {"quantity": "barrier, from the bound precursor to the saddle", "eV": {"r²SCAN+rVV10": 2.38, "HSE06-D3(BJ)": 2.52, "optB88-vdW": 2.4, "rev-vdW-DF2": 2.35, "ωB97M-V": 2.36}, "agreement": "The slab's 5 methods with dispersion span 0.17 eV, or 7% of r²SCAN+rVV10's value."}, {"quantity": "reaction energy with all the products on the surface, from the layer and the gas apart", "eV": {"r²SCAN+rVV10": 0.84, "HSE06-D3(BJ)": 0.77, "optB88-vdW": 0.63, "rev-vdW-DF2": 0.89, "ωB97M-V": 0.5}, "agreement": "The slab's 5 methods with dispersion agree on the sign, and span 0.39 eV, or 46% of r²SCAN+rVV10's value."}, {"quantity": "reaction energy with its last product in the gas, from the layer and the gas apart", "eV": {"r²SCAN+rVV10": 1.04, "HSE06-D3(BJ)": 0.99, "optB88-vdW": 0.9, "rev-vdW-DF2": 1.08, "ωB97M-V": 0.73}, "agreement": "The slab's 5 methods with dispersion agree on the sign, and span 0.35 eV, or 34% of r²SCAN+rVV10's value."}], "states": [{"state": "the reaction's top", "energy_eV": 1.68, "lengths_Å": {"Ru185–N159": 2.92, "Ru185–C196": 2.68}, "height_of_its_Ru_above_the_undisturbed_layer's_highest_heavy_atom_Å": 2.4, "bonded_neighbours_Å": {"N159": "C158 1.47, C160 1.47, Si149 1.77", "Ru185": "C200 1.87, C198 1.88, C187 2.08, C189 2.14, C188 2.27, C186 2.30", "C196": "O197 1.14"}, "bader_charges_e": {"N159": -1.45, "Ru185": 0.87, "C196": 1.1}, "gap_eV": {"r²SCAN+rVV10": 2.83, "HSE06-D3(BJ)": 3.73}, "dipole_e_Å": -0.6}, {"state": "the products on the surface", "energy_eV": 0.84, "lengths_Å": {"Ru185–N159": 2.32, "Ru185–C196": 5.4}, "height_of_its_Ru_above_the_undisturbed_layer's_highest_heavy_atom_Å": 2.1, "bonded_neighbours_Å": {"N159": "C160 1.48, C158 1.48, Si149 1.79, Ru185 2.32", "Ru185": "C200 1.87, C198 1.88, C187 2.07, C189 2.18, C188 2.26, C186 2.26, N159 2.32", "C196": "O197 1.13"}, "bader_charges_e": {"N159": -1.43, "Ru185": 0.89, "C196": 1.21}, "gap_eV": {"r²SCAN+rVV10": 3.54, "HSE06-D3(BJ)": 4.45}, "dipole_e_Å": -0.94}, {"state": "the surface without what leaves", "energy_eV": 1.04, "lengths_Å": {"Ru185–N159": 2.32}, "height_of_its_Ru_above_the_undisturbed_layer's_highest_heavy_atom_Å": 2.1, "bonded_neighbours_Å": {"N159": "C160 1.48, C158 1.48, Si149 1.79, Ru185 2.32", "Ru185": "C200 1.87, C198 1.88, C187 2.07, C189 2.18, C188 2.26, C186 2.27, N159 2.32"}, "bader_charges_e": {"N159": -1.43, "Ru185": 0.88}, "gap_eV": {"r²SCAN+rVV10": 3.97, "HSE06-D3(BJ)": 4.49}, "dipole_e_Å": -0.94}], "notes_on_the_results": {"doubts": ["Its saddle wasn't followed down to the reactants and the products."]}}], "rates": {"celsius": [150, 250, 350], "gas_pressure_Pa": 10, "log10_collisions_with_a_site_per_second": [4.2, 4.2, 4.1], "the_whole_molecule": {"vibrations": "estimated", "entropy_of_adsorption_J_per_mol_K_at_250_C_and_1_bar": -184, "desorption": {"log10_prefactor_per_second_at_250_C": 17.6, "arrhenius_activation_energy_eV_at_250_C": {"r²SCAN+rVV10": 0.58, "rev-vdW-DF2": 0.53, "optB88-vdW": 0.81, "HSE06-D3(BJ)": 0.69, "ωB97M-V": 0.66}, "log10_rate_constant_per_second": {"r²SCAN+rVV10": [10.6, 11.9, 12.8], "rev-vdW-DF2": [11.2, 12.4, "at once"], "optB88-vdW": [7.9, 9.8, 11.0], "HSE06-D3(BJ)": [9.3, 10.9, 12.0], "ωB97M-V": [9.7, 11.2, 12.2], "spread": [3.3, 2.6, null]}}, "log10_share_of_sites_taken_if_it_did_not_react": {"r²SCAN+rVV10": [-6.4, -7.8, -8.7], "rev-vdW-DF2": [-7.0, -8.3, -9.1], "optB88-vdW": [-3.7, -5.6, -6.9], "HSE06-D3(BJ)": [-5.1, -6.8, -7.8], "ωB97M-V": [-5.5, -7.1, -8.1], "spread": [3.3, 2.7, 2.2]}}, "reactions": [{"equation": "O–H* + Ru(tmm)(CO)₃ → O–Ru(CO)₃(tmm·H)*"}, {"equation": "Ru(tmm)(CO)₃ → Ru(tmm)(CO)₂* + CO", "vibrations": "calculated and estimated", "over_its_transition_state_from_the_bound_molecule": {"log10_prefactor_per_second_at_250_C": 13.7, "arrhenius_activation_energy_eV_at_250_C": {"r²SCAN+rVV10": 1.66, "rev-vdW-DF2": 1.7, "optB88-vdW": 1.58, "HSE06-D3(BJ)": 1.74, "ωB97M-V": 1.54}, "log10_rate_constant_per_second": {"r²SCAN+rVV10": [-6.1, -2.4, 0.2], "rev-vdW-DF2": [-6.6, -2.8, -0.1], "optB88-vdW": [-5.1, -1.5, 0.9], "HSE06-D3(BJ)": [-7.1, -3.1, -0.4], "ωB97M-V": [-4.7, -1.2, 1.2], "spread": [2.4, 1.9, 1.6]}}, "log10_reverse_rate_constant_per_second": {"r²SCAN+rVV10": [8.4, 9.2, 9.8], "rev-vdW-DF2": [8.4, 9.2, 9.8], "optB88-vdW": [8.7, 9.5, 10.0], "HSE06-D3(BJ)": [7.4, 8.4, 9.1], "ωB97M-V": [6.8, 7.9, 8.7], "spread": [1.9, 1.6, 1.3]}, "desorption_of_its_by_product": "at once", "log10_chance_that_a_colliding_molecule_reacts_before_it_leaves": {"r²SCAN+rVV10": [-16.7, -14.3, -12.6], "rev-vdW-DF2": [-17.8, -15.2, -13.4], "optB88-vdW": [-13.0, -11.3, -10.1], "HSE06-D3(BJ)": [-16.4, -14.1, -12.4], "ωB97M-V": [-14.4, -12.4, -11.0], "spread": [4.8, 3.9, 3.3]}, "log10_rate_per_site_per_second_if_it_were_the_only_reaction": {"r²SCAN+rVV10": [-12.5, -10.1, -8.5], "rev-vdW-DF2": [-13.6, -11.0, -9.2], "optB88-vdW": [-8.8, -7.1, -6.0], "HSE06-D3(BJ)": [-12.2, -9.9, -8.3], "ωB97M-V": [-10.2, -8.2, -6.9], "spread": [4.8, 3.9, 3.2]}}, {"equation": "[C₄H₁₂NSi]* + Ru(tmm)(CO)₃ → [C₄H₁₂NSi]Ru(tmm)(CO)₂* + CO, where the inhibitor's group is in square brackets", "vibrations": "estimated", "over_its_transition_state_from_the_bound_molecule": {"log10_prefactor_per_second_at_250_C": 13.1, "log10_rate_constant_per_second": {"r²SCAN+rVV10": [-14.9, -9.5, -5.9], "rev-vdW-DF2": [-14.6, -9.3, -5.7], "optB88-vdW": [-15.2, -9.8, -6.1], "HSE06-D3(BJ)": [-16.5, -10.9, -7.0], "ωB97M-V": [-14.7, -9.4, -5.8], "spread": [1.9, 1.6, 1.3]}}, "log10_rate_per_site_per_second_if_it_were_the_only_reaction": {"r²SCAN+rVV10": [-21.2, -17.3, -14.6], "rev-vdW-DF2": [-21.6, -17.6, -14.8], "optB88-vdW": [-18.9, -15.4, -13.0], "HSE06-D3(BJ)": [-21.7, -17.6, -14.9], "ωB97M-V": [-20.2, -16.4, -13.9], "spread": [2.8, 2.2, 1.9]}}]}}, "notes_on_the_results": {"doubts": ["The crystal's own narrow channels run straight through the slab, to its held back. Its lowest empty level lies at its back."]}, "run_times": ["annealing of the layer with the learned potential PET-MAD and D3(BJ), 2 runs (184 to 201 atoms): 435 to 464 s each on 16 vCPUs (AMD EPYC).", "search for the precursor's poses on the layer with the learned potential PET-MAD and D3(BJ), 2 runs (201 to 218 atoms): 838 to 958 s each on 16 vCPUs (AMD EPYC).", "search for the precursor's reaction in the layer with the learned potential PET-MAD and D3(BJ), 6 runs (201 to 218 atoms): 1,914 to 3,816 s each on 16 vCPUs (AMD EPYC, Intel Xeon).", "r²SCAN+rVV10 relaxation of a molecule in the DFT code, with the learned potential PET-MAD choosing the steps, 2 runs (2 to 17 atoms): 14 to 42 s each on 8 vCPUs (AMD EPYC).", "r²SCAN+rVV10 single point of a molecule in the DFT code, with a search for lower electronic states, 2 runs (2 to 17 atoms): 18 to 45 s each on 8 vCPUs (AMD EPYC).", "r²SCAN+rVV10 relaxation, with the learned potential PET-MAD choosing the steps, 24 runs (184 to 218 atoms): 25 to 474 s each on 16 vCPUs (AMD EPYC, Intel Xeon).", "anneals by molecular dynamics, and relaxations with a learned potential, and not DFT, 7 runs (201 to 218 atoms): 109 to 204 s each on one shared H100.", "r²SCAN+rVV10 single point, with a search for lower electronic states, 20 runs (184 to 218 atoms): 96 to 497 s each on 16 vCPUs (AMD EPYC, Intel Xeon).", "r²SCAN+rVV10 held relaxation, with the learned potential PET-MAD choosing the steps, 2 runs (218 atoms): 144 to 307 s each on 16 vCPUs (Intel Xeon).", "r²SCAN+rVV10 search for a saddle in the DFT code, with the learned potential PET-MAD choosing the steps, 8 runs (201 to 218 atoms): 186 to 960 s each on 16 vCPUs (AMD EPYC, Intel Xeon).", "rev-vdW-DF2 single point, with a search for lower electronic states, 5 runs (184 to 201 atoms): 59 to 114 s each on 16 vCPUs (AMD EPYC, Intel Xeon).", "optB88-vdW single point, with a search for lower electronic states, 5 runs (184 to 201 atoms): 49 to 102 s each on 16 vCPUs (AMD EPYC, Intel Xeon).", "HSE06-D3(BJ) single point, with a search for lower electronic states, 3 runs (184 to 201 atoms): 17 to 22 s each on one H100.", "ωB97M-V single point, with a search for lower electronic states, 3 runs (184 to 201 atoms): 34 to 42 s each on one H100.", "rev-vdW-DF2 single point of a molecule in the DFT code, with a search for lower electronic states, 2 runs (2 to 17 atoms): 12 to 36 s each on 8 vCPUs (AMD EPYC).", "optB88-vdW single point of a molecule in the DFT code, with a search for lower electronic states, 2 runs (2 to 17 atoms): 10 to 38 s each on 8 vCPUs (AMD EPYC).", "HSE06-D3(BJ) single point of a molecule in the DFT code, with a search for lower electronic states (17 atoms): 16 s on one H200.", "ωB97M-V single point of a molecule in the DFT code, with a search for lower electronic states (17 atoms): 24 s on one H200.", "HSE06-D3(BJ) single point of a molecule in the DFT code, with a search for lower electronic states (2 atoms): 11 s on 8 vCPUs (AMD EPYC).", "ωB97M-V single point of a molecule in the DFT code, with a search for lower electronic states (2 atoms): 28 s on 8 vCPUs (AMD EPYC).", "rev-vdW-DF2 single points on 6 structures in the DFT code, with a search for lower electronic states (218 atoms): 1,117 s on 16 vCPUs (Intel Xeon).", "optB88-vdW single points on 6 structures in the DFT code, with a search for lower electronic states (218 atoms): 629 s on 16 vCPUs (Intel Xeon).", "HSE06-D3(BJ) single points on 6 structures in the DFT code, with a search for lower electronic states (218 atoms): 141 s on one H100.", "ωB97M-V single points on 6 structures in the DFT code, with a search for lower electronic states (218 atoms): 293 s on one H100.", "rev-vdW-DF2 single points on 9 structures in the DFT code, with a search for lower electronic states (201 atoms): 472 s on 16 vCPUs (AMD EPYC).", "optB88-vdW single points on 9 structures in the DFT code, with a search for lower electronic states (201 atoms): 1,417 s on 16 vCPUs (Intel Xeon).", "HSE06-D3(BJ) single points on 9 structures in the DFT code, with a search for lower electronic states (201 atoms): 148 s on one H100.", "ωB97M-V single points on 9 structures in the DFT code, with a search for lower electronic states (201 atoms): 400 s on one H100.", "r²SCAN+rVV10 force constants by finite differences in the DFT code, 5 runs (184 to 201 atoms): 263 to 2,298 s each on 16 vCPUs (AMD EPYC, Intel Xeon).", "r²SCAN+rVV10 force constants by finite differences in the DFT code (17 atoms): 810 s on 8 vCPUs (AMD EPYC).", "HSE06-D3(BJ) single point, with a search for lower electronic states, 2 runs (201 atoms): 297 to 413 s each on 16 vCPUs (AMD EPYC).", "a run of the DFT code that needed more memory, 2 runs (201 atoms): 660 to 831 s each on 16 vCPUs (AMD EPYC).", "ωB97M-V single point, with a search for lower electronic states, 2 runs (201 atoms): 828 to 914 s each on 32 vCPUs (AMD EPYC, Intel Xeon)."]}